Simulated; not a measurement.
{"formula": "CsHPO3F", "space_group": "P-1", "property": "orbital make-up of the electronic states", "method": {"name": "r²SCAN, with Löwdin's projections of the states", "program": "our DFT code", "known_error": "In our tests on 61 crystals, our DFT code and VASP agreed within 0.05 eV on a centre and 1 point on a share nine times in ten, but another choice of orbitals often changes a share by 10 to 60% of itself, and typically moves a centre by 0.1 eV, or by 0.3 for an early metal's d and 0.7 for a metal's p."}, "notes": ["Our DFT code projects the states on free atoms' orbitals, made orthogonal by Löwdin's method, and our own script averages over energy, so counts and shares are approximate.", "A shell's centre is the mean energy of the middle 80% of its filled states, over all its element's atoms, and its marks are the means around their 10% and 90% points. Its count includes its share of the bonds, so a formally empty shell has one too.", "What a shell has below the lowest energy that is counted, as in the 2s bands of N, O and F, is left out, so its count can be short.", "Energies are from the valence-band top, and states are counted down to −12 eV, or −17 for Cs 5p. A shell may have gaps between its marks, so its centre is a mean and needn't be a level. Weight in a distant band can pull a mark far out, and the centre too.", "The shares of the highest filled and the lowest empty state are means over any states that are degenerate with them. Those within 0.3 eV can differ, since a flatter band nearby can outweigh that state.", "The empty d shell of Cs isn't projected on, so the other atoms' shares take in part of that weight.", "These states are calculated without spin–orbit coupling, which would split Cs 5p.", "The remaining notes are on the crystal's structure and ground state.", "The gap in r²SCAN is typically 20 to 30% too narrow, by our tests."], "caution": "Some of these results are doubtful; see the notes after them.", "structure": {"cell": {"a": 5.459, "b": 5.911, "c": 7.741, "alpha": 110.2, "beta": 102.01, "gamma": 91.68}, "sites": [["Cs", "2i", 0.0967, 0.363, 0.2315], ["H", "2i", 0.4639, 0.8144, 0.5364], ["P", "2i", 0.3388, 0.1341, 0.7333], ["O", "2i", 0.1153, 0.1694, 0.8163], ["O", "2i", 0.36, 0.8561, 0.6368], ["O", "2i", 0.3828, 0.2736, 0.6108], ["F", "2i", 0.4198, 0.7862, 0.0941]], "relaxed_in": "r²SCAN", "starting_structure": "a calculated one from the Materials Project"}, "values": {"filled_shells": {"Cs 5p": {"electrons_per_atom": 6.0, "centre_eV": -5.51, "lower_mark_eV": -5.9, "upper_mark_eV": -4.5}, "H 1s": {"electrons_per_atom": 0.4, "centre_eV": -7.68, "lower_mark_eV": -9.1, "upper_mark_eV": -3.9}, "P 3p": {"electrons_per_atom": 1.1, "centre_eV": -4.78, "lower_mark_eV": -7.8, "upper_mark_eV": -1.5}, "O 2p": {"electrons_per_atom": 5.0, "centre_eV": -2.29, "lower_mark_eV": -6.5, "upper_mark_eV": -0.4}, "F 2p": {"electrons_per_atom": 5.6, "centre_eV": -4.83, "lower_mark_eV": -7.6, "upper_mark_eV": -2.5}}, "shares_within_0.3_eV_of_the_valence_band_top_percent": {"O 2p": 97, "F 2p": 1, "P 3p": 1, "the rest": 2}, "shares_within_0.3_eV_of_the_conduction_band_bottom_percent": {"H 1s": 2, "O 2p": 2, "F 2p": 1, "the rest": 94}, "shares_of_the_highest_filled_state_percent": {"O 2p": 96, "P 3p": 1, "F 2p": 1, "the rest": 3}, "shares_of_the_lowest_empty_state_percent": {"H 1s": 2, "O 2p": 1, "the rest": 96}}, "ground_state": {"method": "r²SCAN", "program": "our DFT code", "energy_above_hull_meV_per_atom": 0, "magnetic_order": "none"}, "notes_on_the_results": {"notes": ["The highest energy at which Cs 5p holds most of the states is −5.22 eV, with no empty range between that and the next filled states.", "The rest of the states lies in shells that aren't named, such as most elements' outer s, or in no orbital, as between the atoms. At the conduction-band bottom it is so large that the named shells are a poor description. Most metals' empty p shells aren't projected on, so their neighbours' counts and shares take in part of that weight."]}, "run_times": {"this_property": ["Our DFT code, r²SCAN single point with density of states (14 atoms, 100 k-points, 880-point k-mesh for the density of states): 52 s on 16 vCPUs (Intel Xeon)."]}}